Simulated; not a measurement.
{"formula": "CuInZrTe2S", "space_group": "Cmcm", "property": "band gap", "method": {"name": "HSE06, without phonons or spin–orbit coupling, but for the values that name the coupling", "program": "dft", "known_error": "In our tests on nine compounds of Cu with an early transition metal, HSE06 was usually too wide, by 0.3 eV on average, and in two such oxides of Ag it was within 0.25."}, "notes": ["The change that spin–orbit coupling makes to the gap is from HSE06 made self-consistent with it."], "caution": "Some of these results are doubtful; see the notes after them.", "structure": {"cell": {"a": 3.958, "b": 15.061, "c": 10.078}, "sites": [["Cu", "4c", 0, 0.4739, 0.25], ["In", "4c", 0, 0.7184, 0.25], ["Zr", "4a", 0, 0, 0], ["Te", "8f", 0, 0.3625, 0.054], ["S", "4c", 0, 0.0551, 0.25]], "relaxed_in": "r²SCAN", "starting_structure": "a calculated one from the Open Quantum Materials Database"}, "values": {"band_gap_eV": 0.38, "gap_type": "direct", "valence_top_at": "Γ", "conduction_bottom_at": "Γ", "least_direct_gap_eV": 0.38, "band_gap_with_spin_orbit_eV": 0.21, "least_direct_gap_with_spin_orbit_eV": 0.21}, "ground_state": {"method": "r²SCAN", "program": "dft", "energy_above_hull_meV_per_atom": 96, "band_gap_eV": 0.07, "band_gap_with_spin_orbit_eV": 0.0, "magnetic_order": "none"}, "notes_on_the_results": {"notes": ["In so narrow a gap the coupling may have inverted the bands, which this calculation doesn't check."]}, "run_times": {"this_property": ["HSE06 single point with band energies, 11 runs (12 atoms): from 21 s (20 k-points, bands at 5 k-points) to 54 s (81 k-points, bands at 5 k-points) on 16 vCPUs (AMD EPYC), summing to 6.5 min.", "HSE06 single point, 3 runs (12 atoms): from 12 s (20 k-points) to 34 s (81 k-points) on 16 vCPUs (AMD EPYC), summing to 73 s.", "HSE06+SOC single point (12 atoms, 48 k-points): 4.1 min on 16 vCPUs (AMD EPYC).", "HSE06+SOC single point with band energies, 2 runs (12 atoms, 48 k-points, bands at 4 k-points): 3.4 to 3.5 min each on 32 vCPUs (AMD EPYC).", "Together these used 6.8 vCPU-hours."]}}